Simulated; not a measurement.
{"formula": "Ca10V6O25", "space_group": "P-6", "property": "band gap", "method": {"name": "HSE06, without phonons or spin–orbit coupling, but for the values that name the coupling", "program": "dft", "known_error": "In our tests on 25 oxides of early transition metals to which it gave 2 to 4 eV, HSE06 missed the measured gap, mostly an edge of absorption, by 0.4 eV on average, and was usually too wide."}, "notes": ["HSE06's band edges were sought on its k-mesh, at points where the ground state's bands lie at or near their edges, and where its own levels pointed to a narrower gap. So a place that symmetry doesn't fix is usually taken from those bands, and is only rough.", "Coordinates of k are in the reciprocal axes of the conventional cell."], "caution": "The crystal's structure or ground state is in some doubt; see the notes after the results.", "values": {"band_gap_eV": 3.78, "gap_type": "indirect", "valence_top_at": "M", "conduction_bottom_at": "A", "least_direct_gap_eV": 3.81, "least_direct_gap_at": "near k = (0.01, 0, 0.17)", "band_gap_with_spin_orbit_eV": 3.77}, "structure": {"cell": {"a": 9.944, "c": 6.86}, "sites": [["Ca", "2g", 0, 0, 0.2448], ["Ca", "2h", "1/3", "2/3", 0.2512], ["Ca", "3j", 0.4591, 0.1013, 0], ["Ca", "3k", 0.3834, 0.3233, 0.5], ["V", "3j", 0.0862, 0.72, 0], ["V", "3k", 0.0264, 0.3044, 0.5], ["O", "1e", "2/3", "1/3", 0], ["O", "3j", 0.0241, 0.8504, 0], ["O", "3j", 0.19, 0.4749, 0], ["O", "3k", 0.076, 0.8802, 0.5], ["O", "3k", 0.1582, 0.4981, 0.5], ["O", "6l", 0.0215, 0.6002, 0.1979], ["O", "6l", 0.3436, 0.097, 0.3069]], "relaxed_in": "r²SCAN", "starting_structure": "a calculated one from the Materials Project"}, "ground_state": {"method": "r²SCAN", "program": "dft", "energy_above_hull_meV_per_atom": 0, "band_gap_eV": 2.69, "magnetic_order": "none"}, "notes_on_the_results": {"notes": ["The gap with spin–orbit coupling is HSE06's, less the 0.01 eV that the coupling takes from the gap in r²SCAN on this structure.", "The remaining notes are on the crystal's structure and ground state.", "The crystal's relaxation began in space group P3 with 41 atoms in the primitive cell, and ended within 0.03 Å of the higher symmetry of space group P-6.", "Learned potentials relaxed some other structures of this formula and put them higher, and DFT didn't calculate them, so one may still be lower."]}, "run_times": {"this_property": ["HSE06 single point with band energies (41 atoms, 18 k-points, bands at 3 k-points): 95 s on 16 vCPUs (AMD EPYC).", "r²SCAN+SOC single point with band energies (41 atoms, 18 k-points, with a search for the band edges over many further k-points): 1.8 min on 16 vCPUs (Intel Xeon).", "Together these used 54 vCPU-minutes.", "Of these, the runs added for a study of the band edges with spin–orbit coupling (methods run: r²SCAN+SOC) used 29 vCPU-minutes.", "A calculation may also rest on runs that weren't added for it."]}}